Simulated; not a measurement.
{"formula": "Ba6PtCu", "space_group": "R-3", "property": "plasma frequency and Fermi velocity", "method": {"name": "r²SCAN", "program": "The DFT code and BoltzTraP2 26.3.1", "known_error": "In our tests on 28 metals, its plasma frequencies missed the measured ones by 13% in the median and were mostly too high, most of all in the magnets Fe and FeSn, at 1.7 and 2.6 times the measured."}, "notes": ["BoltzTraP2 interpolated the bands from 2036 irreducible k-points. The sums over the Fermi surface are at 300 K, without spin–orbit coupling. The plasma frequency is Drude's, unscreened. All electrons are taken to have one mean free path λ, which isn't calculated. Correlations that make electrons heavier are left out.", "These are the figures of the magnetic order that is given, and can change much with that order.", "The remaining notes are on the crystal's structure and ground state.", "r²SCAN can give a metal moments that are too large, or that the real one lacks, and can choose the wrong order."], "caution": "The crystal's structure or ground state is in some doubt; see the notes after the results.", "structure": {"cell": {"a": 7.942, "c": 22.65}, "sites": [["Ba", "18f", 0.0079, 0.325, 0.0813], ["Pt", "3a", 0, 0, 0], ["Cu", "3b", 0, 0, 0.5]], "relaxed_in": "r²SCAN", "starting_structure": "a calculated one from the Alexandria database"}, "values": {"plasma_frequency_eV": 1.91, "rms_fermi_velocity_1e5_m_per_s": 3.09, "resistivity_times_mean_free_path_1e-16_ohm_m2": 43.7, "lowest_plasma_frequency_eV": 1.64, "highest_plasma_frequency_eV": 2.37, "resistivity_times_mean_free_path_along_best_axis_1e-16_ohm_m2": 29.5, "resistivity_times_mean_free_path_along_worst_axis_1e-16_ohm_m2": 57.6, "spin_polarisation_of_current_percent": 8}, "ground_state": {"method": "r²SCAN", "program": "dft", "energy_above_hull_meV_per_atom": null, "magnetic_order": "ferromagnetic", "kind_of_order_is_decided_in_this_method": false}, "notes_on_the_results": {"notes": ["The plasma frequency is 1.64 eV in the ab plane and 2.37 along c, with a root mean square of 1.91.", "The resistivity times λ is 57.6 × 10⁻¹⁶ Ω m² in the ab plane and 29.5 along c, with a harmonic mean of 43.7.", "The mean plasma frequency is 1.40 eV for the majority spin and 1.30 eV for the minority spin, which add in squares. In these sums the two spins have 0.34 and 0.41 states per eV and atom, with root-mean-square velocities of 3.36 and 2.84 × 10⁵ m/s. With one relaxation time, the current's spin polarisation is 8%, in favour of the majority spin.", "The remaining notes are on the crystal's structure and ground state.", "The magnetic order is undecided, since no order with opposed spins was tried.", "A first run with spin–orbit coupling lost most or all of the spin moments, or their order. So the values with the coupling are from a repeat by direct minimisation, which ended with a free energy 4.3 meV per atom lower. The first runs, with the coupling and without it, were on the DFT code, and the repeats on 0.2.0."]}, "run_times": {"this_property": ["r²SCAN single point with band energies, 11 runs (8 atoms, 245 k-points, spin-polarised): from 29 s (bands at 36 k-points) to 86 s (bands at 825 k-points) on 16 vCPUs (AMD EPYC), summing to 11 min.", "BoltzTraP2, band interpolation and Boltzmann transport, 5 runs (8 atoms, 11 bands): from 2 s (36 irreducible k-points) to 21 s (2,036 irreducible k-points) on 4 vCPUs (AMD EPYC), summing to 33 s.", "Together these used 3.1 vCPU-hours."]}}